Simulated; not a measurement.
{"formula": "Ca3Mn2AmO8", "space_group": "P4mm", "property": "relaxed structure and formation energy", "method": {"name": "r²SCAN+U (U = 1.7 eV on Mn)", "program": "dft", "known_error": "On oxides and halides with a U in our tests, it missed measured formation enthalpies by 0.03 eV per atom and volumes by 1% on average."}, "notes": ["DFT took every step of the relaxation. No distortion of lower symmetry was looked for, except any that an order of spins or orbitals brings, so the crystal may be unstable against one.", "The values with spin–orbit coupling rest on a further run, with no atom moved and the spins started along c. All the others leave it out. With Pa to Cm we haven't tested the coupling's effect on the formation energy against measurement, and it can differ much between functionals and between programs.", "The hull is built from a list of measured and predicted phases of these elements, in the same method. Most of those were relaxed by a learned potential and then loosely by DFT, which in a few left the potential's cell as it was.", "The energies of the metals with a U, and of O₂, F₂ and Cl₂, each have a shift that is fitted to measured formation enthalpies.", "The density takes Am's mass number as 243.", "The states at the Fermi level are averaged over about 0.1 eV.", "A label such as Ca1 counts that element's sites, in the structure's order.", "Our list of phases has no other structure of this formula, so none was compared.", "Nearly all the compounds of Am from which the hull is built are copies of like elements' compounds, so a missing competing phase is likelier than usual.", "A partly filled 5f shell has several states in r²SCAN, and a calculation can end in one that is up to 0.1 eV per atom above the lowest, with another gap and another ranking of the magnetic orders. In our tests against measurement, r²SCAN bound trivalent americium too weakly, by about 0.8 eV for each Am atom, and tetravalent by 0.4. So it can make americium divalent where it really isn't.", "The moments on americium are the spins alone, without the orbital moment. In trivalent americium, the usual kind, the orbital moment cancels the spin, so americium may really have no moment.", "Americium has no stable isotope, so this crystal is radioactive.", "r²SCAN puts the filled 5f levels of americium too high and the empty ones too low, which can close a gap, and then makes its magnetic order unreliable.", "r²SCAN+U can choose the wrong magnetic order, or give one to a crystal that really has none."], "caution": "Some of these results are doubtful; see the notes after them.", "structure": {"cell": {"a": 3.792, "c": 11.778}, "sites": [["Ca", "1a", 0, 0, 0], ["Ca", "1a", 0, 0, 0.2761], ["Ca", "1b", 0.5, 0.5, 0.4863], ["Mn", "1a", 0, 0, 0.6288], ["Mn", "1b", 0.5, 0.5, 0.1377], ["Am", "1b", 0.5, 0.5, 0.7798], ["O", "1a", 0, 0, 0.4692], ["O", "1a", 0, 0, 0.8011], ["O", "1b", 0.5, 0.5, 0.299], ["O", "1b", 0.5, 0.5, 0.967], ["O", "2c", 0.5, 0, 0.1334], ["O", "2c", 0.5, 0, 0.6364]], "relaxed_in": "r²SCAN+U (U = 1.7 eV on Mn)", "before_relaxation": {"source": "a guess, made by putting other elements into another crystal's structure, with its cell estimated from like compounds, by learned potentials and a fit to DFT's volumes", "space_group": "P4mm", "cell": {"a": 3.798, "c": 11.777}, "sites": [["Ca", "1a", 0, 0, 0], ["Ca", "1a", 0, 0, 0.276], ["Ca", "1b", 0.5, 0.5, 0.4848], ["Mn", "1a", 0, 0, 0.6293], ["Mn", "1b", 0.5, 0.5, 0.137], ["Am", "1b", 0.5, 0.5, 0.7776], ["O", "1a", 0, 0, 0.4685], ["O", "1a", 0, 0, 0.8024], ["O", "1b", 0.5, 0.5, 0.3003], ["O", "1b", 0.5, 0.5, 0.9666], ["O", "2c", 0.5, 0, 0.1336], ["O", "2c", 0.5, 0, 0.6394]]}}, "values": {"formation_energy_eV_per_atom": -2.807, "energy_above_hull_meV_per_atom": 52, "band_gap_eV": 0.0, "states_at_fermi_level_per_eV_per_atom": 0.15, "unenhanced_sommerfeld_coefficient_mJ_per_K2_per_mol_of_atoms": 0.35, "density_g_per_cm3": 5.89, "volume_Å3_per_atom": 12.1, "magnetic_order": "ferrimagnetic", "kind_of_order_is_decided_in_this_method": false, "net_moment_μB_per_formula_unit": 6.0, "formation_energy_with_spin_orbit_eV_per_atom": -2.815, "band_gap_with_spin_orbit_eV": 0.0, "states_at_fermi_level_with_spin_orbit_per_eV_per_atom": 0.14, "dimensions_of_bonding": 3, "is_polar": true, "nearest_neighbours_Å": {"Mn–O": 1.88, "Am–O": 2.2, "Ca–O": 2.21}, "neighbours": {"Ca1 and Ca2": "9 O at 2.28 to 2.71 Å", "Ca3": "9 O (1 at 2.21, 4 at 2.59 and 4 at 2.69 Å)", "Mn1 and Mn2": "6 O at 1.88 to 2.03 Å [MnO₆ octahedron]", "Am": "9 O (1 at 2.20, 4 at 2.54 and 4 at 2.69 Å)", "O1 and O3": "1 Mn at 1.88 to 1.90 Å and 5 Ca (1 at 2.21 to 2.28 and 4 at 2.69 to 2.70 Å)", "O2": "1 Mn at 2.03 Å, 1 Ca at 2.34 Å and 4 Am at 2.69 Å", "O4": "1 Mn at 2.01 Å, 1 Am at 2.20 Å and 4 Ca at 2.71 Å", "O5": "2 Mn at 1.90 Å (177° apart) and 4 Ca (2 at 2.46 and 2 at 2.53 Å)", "O6": "2 Mn at 1.90 Å (175° apart), 2 Am at 2.54 Å and 2 Ca at 2.59 Å"}, "shortest_distances_of_other_pairs_Å": {"Ca–Mn": 3.13, "Mn–Am": 3.22, "Ca–Ca": 3.25, "Ca–Am": 3.46, "Mn–Mn": 3.79, "Am–Am": 3.79}, "lowest_mixture_of_other_formulas": [{"formula": "CaMn2O4", "space_group": "Pbcm", "share_of_atoms": 0.5, "formation_energy_eV_per_atom": -2.469}, {"formula": "CaO", "space_group": "Fm-3m", "share_of_atoms": 0.286, "formation_energy_eV_per_atom": -3.293, "structure_is_from": "the Materials Project"}, {"formula": "AmO2", "space_group": "Fm-3m", "share_of_atoms": 0.214, "formation_energy_eV_per_atom": -3.191}], "energy_above_that_mixture_meV_per_atom": 52}, "notes_on_the_results": {"notes": ["Through its 9 O, Ca1 shares faces with 5 Ca and 4 Mn, edges with 4 Am, and corners with 8 Ca and 1 Mn. Through its 9 O, Ca2 shares faces with 5 Ca and 4 Mn, edges with 4 Ca, and corners with 8 Ca and 1 Mn. Through its 9 O, Ca3 shares faces with 4 Ca, 4 Mn and 1 Am, edges with 4 Ca, and corners with 4 Ca, 1 Mn and 4 Am. Through its 6 O, Mn1 shares faces with 4 Ca and 4 Am, and corners with 2 Ca and 4 Mn (Mn–O–Mn 175°). Through its 6 O, Mn2 shares faces with 8 Ca, and corners with 1 Ca, 4 Mn (Mn–O–Mn 177°) and 1 Am. Through its 9 O, Am shares faces with 1 Ca, 4 Mn and 4 Am, edges with 4 Ca, and corners with 4 Ca, 1 Mn and 4 Am.", "The formation energy is relative to fcc Ca, Mn's fitted energy, distorted double hcp Am (antiferromagnetic in r²SCAN, unlike the real metal) and O₂'s fitted energy.", "The relaxed crystal is itself among the listed phases, one built by analogy with a form of Ca₃NdMn₂O₈.", "The magnetic order is undecided, since the lowest states are too close to rank with confidence.", "The starting structure's symmetry leaves electrons in a partly filled degenerate level, so strains that split it were tried too, and led to this state.", "Occupations of the d shells' natural orbitals, out of 1 for each spin, with U = 1.7 eV on Mn: Mn1, majority 0.99 × 3, 0.70, 0.53 and minority 0.27, 0.23, 0.11 × 3; Mn2, majority 1.00, 0.99 × 2, 0.66, 0.54 and minority 0.27, 0.25, 0.11 × 3.", "The electrons with a U may settle in several states, and this is the lowest that a search found in this cell.", "The crystal comes out as a metal with its U, which suits insulators: a U favours moments, and an order of charges or orbitals that would open a gap can be missed."]}, "run_times": {"relaxation_and_ground_state": ["r²SCAN+U single point, 22 runs (spin-polarised): from 49 s (14 atoms, 32 k-points, light settings) to 2.8 min (14 atoms, 100 k-points, light settings) on 4 vCPUs (Intel Xeon), summing to 40 min.", "r²SCAN+U single point, 10 runs (spin-polarised): from 32 s (28 atoms, 56 k-points, light settings) to 7.6 min (28 atoms, 324 k-points) on 16 vCPUs (Intel Xeon), summing to 15 min.", "r²SCAN+U search for the lowest filling of the orbitals, 2 runs (14 atoms, spin-polarised, light settings): 42 s (18 k-points) and 79 s (16 k-points) on 4 vCPUs (Intel Xeon).", "r²SCAN+U relaxation, 9 runs (spin-polarised): from 3.1 min (14 atoms, 256 k-points, 7 steps) to 15 min (14 atoms, 240 k-points, 16 steps) on 16 vCPUs (Intel Xeon), summing to 74 min.", "r²SCAN+U single point with band energies (14 atoms, 486 k-points, bands at 219 k-points, spin-polarised): 3.1 min on 16 vCPUs (Intel Xeon).", "r²SCAN+U single point with density of states (14 atoms, 120 k-points, 960-point k-mesh for the density of states, spin-polarised): 66 s on 16 vCPUs (Intel Xeon).", "r²SCAN+U+SOC single point with density of states (14 atoms, 120 k-points, 960-point k-mesh for the density of states): 7.9 min on 16 vCPUs (Intel Xeon).", "Together these used 30 vCPU-hours."]}}